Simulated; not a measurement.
{"title": "Selective deposition: the packing of a layer of BuPO₃H₂ [butylphosphonic acid] on a disordered RuO₂ layer on Ru(0001), with 3.8 OH per nm² (a model of ruthenium's native oxide)", "series": [{"series": "Selective deposition: a layer of BuPO₃H₂ [butylphosphonic acid] on each surface", "what_changes": "the surface"}, {"series": "Selective deposition: a layer of each inhibitor on a disordered RuO₂ layer on Ru(0001), with 3.8 OH per nm² (a model of ruthenium's native oxide)", "what_changes": "the inhibitor"}], "layer": "a layer of PC₄H₁₀O₃ from BuPO₃H₂, held by O–Ru bonds, in place of some of the face's OH", "equation": "BuPO₃H₂ + OH* → PC₄H₁₀O₃* + H₂O", "notation": "A star marks what is bound to the surface.", "method": {"slab": "The slab has 3 atomic layers of the metal, of which the lowest is held at the bulk's places, under 16 formula units of RuO₂ that a learned potential cooled from 1400 K. r²SCAN+rVV10 chose the places of three split water molecules, and then relaxed shaken forms and the potential's annealed ones, until 60 further shakes gained under 0.02 eV. For this record DFT relaxed all but the 25 held atoms of the slab's 132 (Ru₉₁H₆O₃₅), in a periodic cell of 13.49 by 13.49 Å at 120° (1.57 nm²) that is 30 Å high.", "dft": "Plane-wave PAW DFT, with a cutoff of 540 eV (around which the plane waves fade out), the single k-point (0.25, 0.25), Gaussian smearing of 0.2 eV and a dipole correction. Each gas is one molecule in a box, at the same cutoff. Structures were converged on r²SCAN+rVV10's own forces, nearly always to 0.04 eV/Å, and to 0.1 unless a doubt says otherwise, by our optimiser, in which a learned potential only chooses the next point. Each energy is then a single point with a search for lower electronic states, magnetic ones included. The values in optB88-vdW, rev-vdW-DF2 and RPBE are such single points on r²SCAN+rVV10's structures, and not those methods' own minima or saddles. RPBE has no dispersion term, so can put a state that dispersion binds, as it does a large adsorbed molecule, far too high.", "form": "Its form is the product of a first reaction on the clean face: condensation of its O–H with the face's O–H group. Our rule on r²SCAN+rVV10's rates picked it as the likeliest to last, of the forms that were calculated.", "search": "Molecules were added one at a time, from 477 starts in all, which the potential PET-MAD (PET-MAD-S 1.6, learned from r²SCAN without spin), with D3(BJ) added, relaxed and ranked. In that search each took the lowest site that was left, and the earlier ones kept theirs, though DFT may have preferred other sites at each coverage. The best were also annealed from 450 K with a second learned potential. At each listed coverage DFT took a few steps from the best few of each search, and relaxed the lowest. A lower packing may exist.", "warnings": "The optimiser's points go through the program's interface for dynamics, which can warn of a trajectory's energy whenever the search jumps to an unrelated structure. A real change of electronic state at a given structure shows against its single point, and is then listed as a doubt."}, "known_errors": ["This method's transition states missed our check against measurements: r²SCAN+rVV10 put 18 of 19, mostly of small molecules on silicon and metals, lower against the gas than experiments do, and was off by 0.38 eV on average (76% of their mean size, or 3.7 decades in a rate at 250 °C), and rev-vdW-DF2 by 0.30 eV (59%). A second check judged r²SCAN+rVV10's mean errors by pass marks that we fixed beforehand. Its measurements are mostly of small molecules, and its desorptions mostly of weakly bound ones, near 200 K. The 55 free-energy barriers to desorption from metals were 22% off, mostly too high, which passes, but is no better than guessing one value for all (rev-vdW-DF2 was 30% off, mostly too low, and misses). Without Au and Ag r²SCAN+rVV10's error is 32%, which would miss. The 31 on bare oxides and graphite were 18% off, which passes (rev-vdW-DF2 was 29% off, and misses). The 20 prefactors of desorption were 1.5 decades off, mostly too high, which only just passes, but is no better than guessing one value for all. The 16 free-energy barriers to a first reaction on metals were 26% off, mostly too low, which misses (rev-vdW-DF2 was 26% off, mostly too low, and misses). The 14 free-energy barriers to a layer's decomposition on metals were 51% off, mostly too high, which misses, and is no better than guessing one value for all (rev-vdW-DF2 was 50% off, and misses). The worst was four times too high, in a perfect layer that left its fragments no free site, and 3 more layers gave no value. The 10 chances that a precursor reacts at a collision were 4.2 decades off, too high in 8, which misses, and is no better than guessing one value for all (rev-vdW-DF2 was 4.0 decades off, too high in 8, and misses). About half of those references are our estimates from the dose that saturates a face, whereas the calculation is for its best site. The 12 chances that H₂ or CH₄ reacts at a collision with a metal were 1.6 decades off, too high in 12, which passes (rev-vdW-DF2 was 1.0 decades off, too high in 10, and passes). The 43 full layers' densities were 27% off, which misses. On metals the outcome was right for 42 of 43 molecules that react on heating, and 18 of 27 that leave whole, which misses. Another 5 of its slowest cases hadn't ended. No rate was checked for a precursor of Mo, Ru or Hf, on a native oxide, or for any precursor on a layer.", "Of 30 random early layers that were searched again, twice as hard and from another seed, 28 (nine on conductors) were compared in r²SCAN+rVV10, as the other two had since been given another form. The full layer's count changed in 10 (36%), by one molecule in seven and by two in three, so its density is rough. At the same coverage the mean energy of adding moved by 0.05 eV on average (4% of its mean size), either way. The first molecule's moved by over 0.1 eV in five, and by 0.69 eV (32%) at most.", "This is one patch of 1.6 nm², whose sites differ from each other and from other patches', and it has many forms of much the same energy. Its thickness and oxygen content were set, and not calculated. In r²SCAN+rVV10 some of its Ru have weak moments, which weren't checked against a measurement.", "Every molecule takes one form, that of the first on the clean face, and counts only if it lies about as close to the face as that. Later reactions, such as further bonds to the face or cross-links, are left out, as are the barriers to adding each molecule. The cell holds a whole number of molecules, so the density comes in steps of 0.63 per nm². A real layer has disorder and gaps that so small a cell can't show.", "Energies are electronic ones, extrapolated to no smearing, with no zero-point, thermal or entropy terms and no spin–orbit coupling. They hold for this slab and coverage, and the slab's size wasn't varied for this case.", "These are calculated steps on ideal slabs, and no forecast of whether or where a film grows, even where the methods agree. A rule that we built on such steps called 22 of 50 published cases of selective deposition rightly (44%), where always saying “no selectivity” gets 25."], "doubts": ["Some of these results are doubtful; see the notes after them."], "coverages": {"about": "An energy of adding is the equation's, for each molecule that was added since the row before, and is negative where that is favourable. Heights are those of each molecule's top atom above the clean face's four highest heavy atoms. The hidden share and the widest opening (a circle's diameter) are of the molecules' van der Waals spheres, seen from straight above. The spacing is the mean distance to the nearest molecule's foot. Charges are Bader's, for each molecule's largest fragment. All but the energies are r²SCAN+rVV10's.", "in_order": [{"molecules": 0, "per_nm2": 0.0, "protons_on_the_face": {"O–H": 6}, "dipole_e_Å": -0.24, "cell's_moment_muB": 3.8, "work_function_eV": 5.54}, {"molecules": 1, "per_nm2": 0.6, "energy_of_adding_eV": {"r²SCAN+rVV10": -1.86, "rev-vdW-DF2": -1.62, "optB88-vdW": -1.79, "RPBE": -0.57}, "bonds_to_the_face": {"O–Ru": {"for_each_molecule": 2.0, "mean_Å": 2.03}}, "hydrogen_bonds": {"its O–H to the face's O": {"for_each_molecule": 1.0, "mean_Å": 1.85}}, "heights_Å": [3.4], "spacing_Å": 13.5, "hidden_share": 0.24, "widest_opening_Å": 8.7, "charge_e": -0.45, "protons_on_the_face": {"O–H": 5}, "dipole_e_Å": 0.0, "cell's_moment_muB": 1.9, "work_function_eV": 5.26}, {"molecules": 2, "per_nm2": 1.3, "bonds_to_the_face": {"O–Ru": {"for_each_molecule": 2.5, "mean_Å": 2.13}}, "hydrogen_bonds": {"its O–H to the face's O": {"for_each_molecule": 0.5, "mean_Å": 1.83}}, "heights_Å": [3.2, 3.6], "spacing_Å": 5.0, "hidden_share": 0.47, "widest_opening_Å": 5.9, "charge_e": -0.5, "protons_on_the_face": {"O–H": 4}, "dipole_e_Å": 0.18, "cell's_moment_muB": 4.1, "work_function_eV": 5.06}, {"molecules": 3, "per_nm2": 1.9, "bonds_to_the_face": {"O–Ru": {"for_each_molecule": 2.3, "mean_Å": 2.1}}, "hydrogen_bonds": {"its O–H to the face's O": {"for_each_molecule": 0.7, "mean_Å": 2.01}}, "heights_Å": [3.3, 4.3, 7.8], "spacing_Å": 4.6, "hidden_share": 0.63, "widest_opening_Å": 4.8, "charge_e": -0.49, "protons_on_the_face": {"O–H": 3}, "dipole_e_Å": 0.51, "cell's_moment_muB": 1.8, "work_function_eV": 4.68}, {"molecules": 4, "per_nm2": 2.5, "bonds_to_the_face": {"O–Ru": {"for_each_molecule": 2.0, "mean_Å": 2.1}}, "hydrogen_bonds": {"the face's O–H to its O": {"for_each_molecule": 0.2, "mean_Å": 1.76}, "its O–H to the face's O": {"for_each_molecule": 0.2, "mean_Å": 1.59}}, "formulas_after_protons_moved": {"PC₄H₉O₃": 1, "PC₄H₁₀O₃": 2, "PC₄H₁₁O₃": 1}, "heights_Å": [3.8, 4.0, 4.8, 4.9], "spacing_Å": 4.2, "hidden_share": 0.88, "widest_opening_Å": 1.7, "charge_e": -0.53, "protons_on_the_face": {"O–H": 2}, "dipole_e_Å": 0.0, "cell's_moment_muB": 3.2, "work_function_eV": 5.26}, {"molecules": 5, "per_nm2": 3.2, "bonds_to_the_face": {"O–Ru": {"for_each_molecule": 2.0, "mean_Å": 2.09}}, "hydrogen_bonds": {"the face's O–H to its O": {"for_each_molecule": 0.2, "mean_Å": 1.76}, "its O–H to the face's O": {"for_each_molecule": 0.2, "mean_Å": 2.1}}, "formulas_after_protons_moved": {"PC₄H₉O₃": 1, "PC₄H₁₀O₃": 3, "PC₄H₁₁O₃": 1}, "heights_Å": [3.4, 3.9, 5.9, 6.3, 6.7], "spacing_Å": 4.1, "hidden_share": 0.94, "widest_opening_Å": 1.6, "charge_e": -0.52, "protons_on_the_face": {"O–H": 1}, "dipole_e_Å": 0.3, "cell's_moment_muB": 0.2, "work_function_eV": 4.92}, {"molecules": 6, "per_nm2": 3.8, "is": "the full layer", "bonds_to_the_face": {"O–Ru": {"for_each_molecule": 2.0, "mean_Å": 2.1}}, "hydrogen_bonds": {"its O–H to the face's O": {"for_each_molecule": 0.2, "mean_Å": 2.11}}, "formulas_after_protons_moved": {"PC₄H₉O₃": 2, "PC₄H₁₁O₃": 2, "PC₄H₁₀O₃": 2}, "heights_Å": [3.5, 6.0, 6.3, 6.7, 6.9, 6.9], "spacing_Å": 3.9, "hidden_share": 0.95, "widest_opening_Å": 1.2, "charge_e": -0.51, "dipole_e_Å": 0.17, "cell's_moment_muB": 4.3, "work_function_eV": 5.07}]}, "full_layer": {"criterion": "By our own criterion the layer is full once further molecules would each gain over 1.5 eV less than the first, on average. That includes 0.5 eV, as its first molecule lies deeper than in the separate calculation on the clean face. The rest is, roughly and within bounds of our own, how much more weakly a molecule could bind and still be taken up and stay at 200 °C.", "molecules": 6, "per_nm2": 3.8, "beyond": "The search saw no open site left of the sort that this form needs.", "count_by_each_method_among_the_listed_coverages": {"r²SCAN+rVV10": 6, "rev-vdW-DF2": 6, "optB88-vdW": 6, "RPBE": 6}}, "values": [{"quantity": "the energy of adding the first molecule", "eV": {"r²SCAN+rVV10": -1.86, "rev-vdW-DF2": -1.62, "optB88-vdW": -1.79, "RPBE": -0.57}, "agreement": "The slab's 3 methods with dispersion agree on the sign, and span 0.24 eV, or 13% of r²SCAN+rVV10's value. RPBE, without dispersion, has the same sign as r²SCAN+rVV10."}, {"quantity": "the mean energy of adding a molecule, up to the full layer", "eV": {"r²SCAN+rVV10": -1.15, "rev-vdW-DF2": -1.01, "optB88-vdW": -1.23, "RPBE": 0.22}, "agreement": "The slab's 3 methods with dispersion agree on the sign, and span 0.22 eV, or 19% of r²SCAN+rVV10's value. RPBE, without dispersion, has the opposite sign to r²SCAN+rVV10."}], "notes": ["In optB88-vdW the atoms' moments differ much from r²SCAN+rVV10's in the clean slab, the cell with 1 molecule, the cell with 2 molecules, the cell with 3 molecules, the cell with 4 molecules, the cell with 5 molecules, the cell with 6 molecules and the layer with a hole.", "In rev-vdW-DF2 the atoms' moments differ much from r²SCAN+rVV10's in the clean slab, the cell with 1 molecule, the cell with 2 molecules, the cell with 3 molecules, the cell with 4 molecules, the cell with 5 molecules, the cell with 6 molecules and the layer with a hole.", "In RPBE the atoms' moments differ much from r²SCAN+rVV10's in the clean slab, the cell with 1 molecule, the cell with 2 molecules, the cell with 3 molecules, the cell with 4 molecules, the cell with 5 molecules, the cell with 6 molecules and the layer with a hole."], "structure": {"about": "The full layer as r²SCAN+rVV10 relaxed it, in Å, without the hydrogens on carbon. The vacuum lies along +z.", "cell_in_the_plane": [[13.49, 0.0], [-6.74, 11.68]], "molecules": ["C -2.52 7.02 17.11; C -2.54 8.48 17.53; C -2.42 9.38 16.31; C -2.43 10.87 16.62; P -2.36 11.92 15.16; O -3.58 11.45 14.28; O -2.51 13.36 15.61; O -1.08 11.69 14.37; H -3.75 14.14 16.09", "C 11.80 -1.14 20.04; C 13.10 -0.40 19.75; C 13.66 -0.67 18.35; C 12.74 -0.13 17.25; P 13.48 -0.35 15.64; O 12.58 0.12 14.46; O 14.76 0.49 15.69; O 13.84 -1.83 15.41; H 15.50 0.20 15.03", "C 7.58 5.30 20.92; C 7.37 4.78 19.51; C 7.73 5.82 18.46; C 7.66 5.32 17.01; P 6.03 4.78 16.50; O 5.80 4.78 14.99; O 5.81 3.31 16.97; O 5.10 5.74 17.27; H 5.30 2.70 16.37", "C -0.15 3.99 20.49; C 0.28 4.70 19.22; C -0.23 3.99 17.97; C 0.17 4.63 16.64; P 1.90 4.44 16.23; O 2.15 4.70 14.67; O 2.71 5.39 17.04; O 2.20 2.94 16.48; H 4.07 5.58 17.15", "C 1.68 8.63 20.11; C 1.44 8.49 18.62; C 2.73 8.51 17.80; C 2.42 8.30 16.33; P 3.84 8.42 15.23; O 3.49 9.44 14.14; O 5.07 8.74 16.02; O 4.12 6.99 14.51; H 6.23 9.23 15.63", "C 6.87 0.54 20.51; C 8.22 1.09 20.07; C 8.31 1.18 18.55; C 9.63 1.79 18.07; P 9.84 1.64 16.30; O 11.22 2.23 15.92; O 9.77 0.07 16.12; O 8.66 2.36 15.62; H 9.78 -0.24 15.19"], "atoms_of_the_face_that_they_are_bonded_to": "Ru 1.92 9.27 12.74; Ru -0.46 10.51 12.82; Ru -3.93 11.49 12.24; Ru 8.90 2.75 13.63; Ru 6.47 11.40 12.31; Ru 5.75 6.08 13.46; Ru 2.64 6.30 13.30; Ru 0.75 4.34 13.16; Ru 11.80 2.01 13.96"}, "notes_on_the_results": {"doubts": ["Its first molecule's energy is -1.86 eV in r²SCAN+rVV10, where the separate calculation of its reactions on the clean face gave -1.04, at another site or in another pose or cell.", "The layer with a hole lies 0.3 eV above the best packing of as many molecules, and one of its face's atoms is 1.4 Å from its place on the clean face. So the hole may be more reactive than a site that was never filled.", "The program warned of the cell with 3 molecules (changed order, unconfirmed state)."]}, "run_times": ["search for a layer's packing with the learned potential PET-MAD and D3(BJ), 7 runs (150 to 258 atoms): 10 to 1,253 s each on 32 vCPUs (AMD EPYC).", "r²SCAN+rVV10 relaxation, with the learned potential PET-MAD choosing the steps (132 atoms): 1,565 s on 16 vCPUs (AMD EPYC).", "r²SCAN+rVV10 single point, with a search for lower electronic states, 9 runs (132 to 228 atoms): 1,122 to 10,430 s each on 16 vCPUs (AMD EPYC, Intel Xeon).", "anneals by molecular dynamics, and relaxations with a learned potential, and not DFT, 6 runs (148 to 228 atoms): 134 to 221 s each on one shared H100.", "a run of the DFT code that needed more memory, 32 runs (132 to 228 atoms): 1,668 to 16,238 s each on 16 vCPUs (AMD EPYC, Intel Xeon).", "r²SCAN+rVV10 start of a relaxation, with the learned potential PET-MAD choosing the steps, 30 runs (148 to 228 atoms): 1,025 to 8,954 s each on 32 vCPUs (AMD EPYC, Intel Xeon).", "r²SCAN+rVV10 relaxation, with the learned potential PET-MAD choosing the steps, 2 runs (132 to 212 atoms): 1,866 to 3,854 s each on 32 vCPUs (AMD EPYC, Intel Xeon).", "r²SCAN+rVV10 relaxation of a molecule in the DFT code, with the learned potential PET-MAD choosing the steps, 2 runs (3 to 19 atoms): 13 to 40 s each on 8 vCPUs (AMD EPYC).", "r²SCAN+rVV10 single point of a molecule in the DFT code, with a search for lower electronic states, 2 runs (3 to 19 atoms): 14 to 58 s each on 8 vCPUs (AMD EPYC).", "search for a layer's weakest molecule with the learned potential PET-MAD and D3(BJ) (240 atoms): 143 s on 16 vCPUs (Intel Xeon).", "rev-vdW-DF2 single point, with a search for lower electronic states, 8 runs (132 to 228 atoms): 535 to 2,341 s each on 16 vCPUs (AMD EPYC, Intel Xeon).", "optB88-vdW single point, with a search for lower electronic states, 8 runs (132 to 228 atoms): 774 to 2,918 s each on 16 vCPUs (AMD EPYC, Intel Xeon).", "RPBE single point, with a search for lower electronic states, 8 runs (132 to 228 atoms): 600 to 1,612 s each on 16 vCPUs (AMD EPYC, Intel Xeon).", "rev-vdW-DF2 single point of a molecule in the DFT code, with a search for lower electronic states, 2 runs (3 to 19 atoms): 37 to 122 s each on 8 vCPUs (AMD EPYC, Intel Xeon).", "optB88-vdW single point of a molecule in the DFT code, with a search for lower electronic states, 2 runs (3 to 19 atoms): 42 to 121 s each on 8 vCPUs (AMD EPYC, Intel Xeon).", "RPBE single point of a molecule in the DFT code, with a search for lower electronic states, 2 runs (3 to 19 atoms): 25 to 77 s each on 8 vCPUs (AMD EPYC, Intel Xeon)."]}